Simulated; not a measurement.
{"formula": "CdZn4Te4Se", "space_group": "Imm2", "property": "refractive index and optical absorption", "method": {"name": "r²SCAN+rVV10 by independent particles, moved to HSE06's gap, without excitons, local fields, phonons or spin–orbit coupling", "program": "dft", "known_error": "In our tests on 54 crystals with direct gaps over 1.2 eV, it missed the refractive index measured below the gap by 3% on average, while Abbe numbers were about a quarter too high, and absorption near the edge was often only half the measured."}, "notes": ["The onsets share the error of HSE06's gap. In our tests on 150 semiconductors to which it gave 1 to 4 eV, HSE06 missed the measured gap by 0.3 eV on average, and was up to about 1 eV too narrow in ionic ones.", "The remaining notes are on the crystal's structure and ground state.", "The gap in r²SCAN+rVV10 is typically 20 to 30% too narrow, by our tests.", "With spin–orbit coupling a gap in r²SCAN+rVV10 is usually too narrow, so it needn't be nearer the real one than the gap without."], "caution": "Some of these results are doubtful; see the notes after them.", "values": {"refractive_index_at_long_wavelengths": 2.68, "electronic_permittivity": 7.21, "refractive_index_at_589_nm": 3.03, "refractive_index_at_589_nm_by_polarisation": {"along a": 3.03, "along b": 3.02, "along c": 3.05}, "birefringence_at_long_wavelengths": 0.012, "birefringence_at_589_nm": 0.031, "abbe_number": null, "onset_of_direct_absorption_at_1_per_μm_eV": 2.11, "onset_above_band_gap_eV": 0.08, "onset_of_direct_absorption_at_10_per_μm_eV": 3.19, "direct_absorption_at_589_nm_per_μm": 0.86, "efficiency_of_an_ideal_solar_cell_0.5_μm_thick_by_direct_absorption_percent": 19.4}, "structure": {"cell": {"a": 4.304, "b": 21.422, "c": 6.096}, "sites": [["Cd", "2a", 0, 0, 0], ["Zn", "4d", 0, 0.2029, 0.0339], ["Zn", "4d", 0, 0.4031, 0.0316], ["Te", "4d", 0, 0.1029, 0.2847], ["Te", "4d", 0, 0.3027, 0.2849], ["Se", "2b", 0, 0.5, 0.246]], "relaxed_in": "r²SCAN+rVV10", "starting_structure": "a calculated one, made by putting other elements into a structure from the Materials Project or the Crystallography Open Database and relaxing it with the learned potential PET-OMat"}, "ground_state": {"method": "r²SCAN+rVV10", "program": "dft", "energy_above_hull_meV_per_atom": 13, "magnetic_order": "none"}, "notes_on_the_results": {"notes": ["Every transition is moved up by 0.48 eV, which makes the least direct gap 2.03 eV, as in HSE06. That is also its band gap.", "The transition across r²SCAN+rVV10's least direct gap, at Γ, is allowed: its Kane energy 2|p|²/m is 4.0 eV, as a mean over polarisations (12 along a, 0.00 along b and 0.00 along c). Another strong transition lies only 0.07 eV higher, and isn't counted.", "The polarisations' onsets lie close together: their spread, from where one reaches 1 per μm to where all do, is 0.08 eV.", "Up to 9 eV, the mean ε₂, smoothed, has a peak of 19 at 5.4 eV.", "Light of 589 nm lies above the direct gap, so the index there is the real part of a complex one, which we haven't tested and which can change fast with the wavelength. The mean index rises by 0.1966 from 656 to 486 nm, for an Abbe number of 10.3, which doesn't count, since the crystal absorbs at or near those wavelengths.", "Sunlight (AM1.5G) offers 13.9 mA/cm² above the band gap of 2.03 eV, of which a film 500 nm thick on a mirror, with no reflection at its front, absorbs 12.2. With only the radiative loss of a perfect absorber with that gap, a film's efficiency would be 19.4%.", "Spin–orbit coupling, which is left out, narrows the least direct gap by 0.26 eV, and may move the onsets by as much. The absorption at 589 nm could then be much stronger."]}, "run_times": {"this_property": ["HSE06 single point (10 atoms, 48 k-points): 53 s on 16 vCPUs (AMD EPYC).", "r²SCAN+rVV10 single point with independent-particle optics, 2 runs (10 atoms, 64 k-points): 66 s (1 k-point for the optics, 19 empty bands) and 9.3 min (51 empty bands) on 4 vCPUs (Intel Xeon).", "Together these used 56 vCPU-minutes."]}}